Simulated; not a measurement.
{"formula": "AgAlGeSe4", "space_group": "I-4", "property": "infrared spectrum", "method": {"name": "r²SCAN+rVV10, from the harmonic vibrations at Γ and the Born charges, with the response to a field in r²SCAN", "program": "dft", "known_error": "In our tests of r²SCAN on 200 measured infrared and Raman lines of 41 crystals, half of the frequencies were within 1.6% and nine in ten within 7%, soft ones worst, but no intensity was compared with a measurement."}, "notes": ["By symmetry, the optical modes are 3A, seen in Raman spectra alone; and 5B + 5E, seen in both Raman and infrared spectra.", "Only a few kinds of bond are examined in naming a mode's motion, so it may also stretch others.", "The lines are at their harmonic, transverse frequencies. Stability away from Γ wasn't calculated. Intensities are areas, averaged over directions and for a mole of the formula as it's written. A relative one has the largest as 100, and is null where symmetry forbids the line. Brackets give the direction of the field that is absorbed. Only the main shares of the kinetic energy are given.", "The remaining notes are on the crystal's structure and ground state.", "r²SCAN+rVV10 puts Cu's and Ag's filled d levels too high, so such a compound's gap is typically 0.6 to 1.1 eV too narrow, and can close."], "structure": {"cell": {"a": 5.898, "c": 10.236}, "sites": [["Ag", "2a", 0, 0, 0], ["Al", "2b", 0, 0, 0.5], ["Ge", "2c", 0, 0.5, 0.25], ["Se", "8g", 0.2313, 0.2355, 0.3632]], "relaxed_in": "r²SCAN+rVV10", "starting_structure": "a calculated one from the Alexandria database"}, "values": {"infrared_active_lines": 10, "strongest_line_cm-1": 352, "its_intensity_km_per_mol": 641, "total_intensity_km_per_mol": 1586, "highest_polar_longitudinal_frequency_cm-1": 374, "lines": [{"frequency_cm-1": 47, "symmetry": "E (⊥ c)", "relative_intensity": 2, "raman_active": true, "kinetic_energy": "Se 49%, Ag 43%"}, {"frequency_cm-1": 71, "symmetry": "B (∥ c)", "relative_intensity": 0, "raman_active": true, "kinetic_energy": "Ag 63%, Se 24%"}, {"frequency_cm-1": 113, "symmetry": "E (⊥ c)", "relative_intensity": 0, "raman_active": true, "kinetic_energy": "Se 68%"}, {"frequency_cm-1": 126, "symmetry": "B (∥ c)", "relative_intensity": 6, "raman_active": true, "kinetic_energy": "Se 72%, Ge 25%"}, {"frequency_cm-1": 128, "symmetry": "A", "relative_intensity": null, "raman_active": true, "kinetic_energy": "Se 100%"}, {"frequency_cm-1": 154, "symmetry": "E (⊥ c)", "relative_intensity": 7, "raman_active": true, "kinetic_energy": "Se 64%, Ag 28%"}, {"frequency_cm-1": 175, "symmetry": "B (∥ c)", "relative_intensity": 3, "raman_active": true, "kinetic_energy": "Se 78%"}, {"frequency_cm-1": 179, "symmetry": "A", "relative_intensity": null, "raman_active": true, "kinetic_energy": "Se 100%"}, {"frequency_cm-1": 212, "symmetry": "A", "relative_intensity": null, "raman_active": true, "kinetic_energy": "Se 100%"}, {"frequency_cm-1": 244, "symmetry": "B (∥ c)", "relative_intensity": 32, "raman_active": true, "kinetic_energy": "Ge 52%, Se 48%", "motion": "stretches Ge–Se"}, {"frequency_cm-1": 276, "symmetry": "E (⊥ c)", "relative_intensity": 55, "raman_active": true, "kinetic_energy": "Ge 58%, Se 41%", "motion": "stretches Ge–Se"}, {"frequency_cm-1": 352, "symmetry": "E (⊥ c)", "relative_intensity": 100, "raman_active": true, "kinetic_energy": "Al 80%, Se 18%", "motion": "stretches Al–Se"}, {"frequency_cm-1": 355, "symmetry": "B (∥ c)", "relative_intensity": 42, "raman_active": true, "kinetic_energy": "Al 80%, Se 18%", "motion": "stretches Al–Se"}]}, "ground_state": {"method": "r²SCAN+rVV10", "program": "dft", "energy_above_hull_meV_per_atom": 3, "magnetic_order": "none"}, "notes_on_the_results": {"notes": ["The Born charges, as means over directions and each element's atoms, are 1.03 for Ag, 2.59 for Al, 2.78 for Ge and −1.60 for Se. A line's dipole needn't follow from the mean Born charges, since their principal values run from −2.49 to −0.97 for Se."]}, "run_times": {"this_property": ["r²SCAN+rVV10 finite-difference Γ-point phonons with their ground state (7 atoms, 5×5×5 k-mesh): 1.7 min on 16 vCPUs (Intel Xeon).", "r²SCAN DFPT permittivity and Born charges with their ground state (7 atoms, 5×5×5 k-mesh, further k-points of its own for the field's response): 27 s on 16 vCPUs (Intel Xeon).", "Together these used 35 vCPU-minutes."]}}